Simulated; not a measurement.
{"formula": "La4BiAs2P", "space_group": "P2/m", "property": "plasma frequency and Fermi velocity", "method": {"name": "r²SCAN+rVV10", "program": "The DFT code and BoltzTraP2 26.3.1", "known_error": "In our tests on 28 metals, its plasma frequencies missed the measured ones by 13% in the median and were mostly too high, most of all in the magnets Fe and FeSn, at 1.7 and 2.6 times the measured."}, "notes": ["BoltzTraP2 interpolated the bands from 1744 irreducible k-points. The sums over the Fermi surface are at 300 K, without spin–orbit coupling. The plasma frequency is Drude's, unscreened. All electrons are taken to have one mean free path λ, which isn't calculated. Correlations that make electrons heavier are left out."], "caution": "Some of these results are doubtful; see the notes after them.", "structure": {"cell": {"a": 7.662, "b": 4.418, "c": 7.68, "beta": 109.41}, "sites": [["La", "2m", 0.2524, 0, 0.7407], ["La", "2n", 0.2602, 0.5, 0.2641], ["Bi", "1a", 0, 0, 0], ["As", "1e", 0.5, 0.5, 0], ["As", "1g", 0.5, 0, 0.5], ["P", "1f", 0, 0.5, 0.5]], "relaxed_in": "r²SCAN+rVV10", "starting_structure": "a calculated one from the Alexandria database"}, "values": {"plasma_frequency_eV": 0.61, "rms_fermi_velocity_1e5_m_per_s": 3.16, "resistivity_times_mean_free_path_1e-16_ohm_m2": 452, "lowest_plasma_frequency_eV": 0.57, "highest_plasma_frequency_eV": 0.67, "resistivity_times_mean_free_path_along_best_axis_1e-16_ohm_m2": 403, "resistivity_times_mean_free_path_along_worst_axis_1e-16_ohm_m2": 535}, "ground_state": {"method": "r²SCAN+rVV10", "program": "dft", "energy_above_hull_meV_per_atom": 47, "magnetic_order": "none"}, "notes_on_the_results": {"notes": ["The plasma frequency is 0.67 eV at 3° from [10−1], 0.59 along b and 0.57 at 2° from [101], with a root mean square of 0.61. On their own k-mesh, these sums have 0.044 states per eV and atom at the Fermi level.", "The resistivity times λ is 403 × 10⁻¹⁶ Ω m² along [10−1], 437 along b and 535 along [101], with a harmonic mean of 452.", "In this method it has few carriers, whose number rests on a slight overlap of the bands, so these figures are only rough.", "The remaining notes are on the crystal's structure and ground state.", "The ground state's bands, in r²SCAN+rVV10, touch or overlap only slightly, and that functional can close a real gap.", "Spin–orbit coupling takes the ground state's density of states at the Fermi level from 0.04 to 0.07 per eV per atom."]}, "run_times": {"this_property": ["r²SCAN+rVV10 single point with band energies, 7 runs (8 atoms, 200 k-points): from 12 s (bands at 91 k-points) to 43 s (bands at 1,744 k-points) on 16 vCPUs (AMD EPYC), summing to 2.5 min.", "BoltzTraP2, band interpolation and Boltzmann transport, 4 runs (8 atoms, 7 bands): from 3 s (91 irreducible k-points) to 19 s (1,744 irreducible k-points) on 4 vCPUs (AMD EPYC), summing to 30 s.", "Together these used 41 vCPU-minutes."]}}